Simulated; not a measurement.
{"material": "amorphous Hf₆₆Si₂₁Al₁₃ oxynitride with 10% N", "family": "amorphous high-κ oxides", "design": {"base": "Hf", "second": "Al", "second_percent": 13, "third": "Si", "third_percent": 21, "fourth": null, "fourth_percent": 0, "nitrogen": 10}, "nominal_atomic_percent": {"Al": 4.57, "Hf": 23.22, "N": 6.48, "O": 58.34, "Si": 7.39}, "method": "The learned potential PET-MAD-S 1.6 cooled 6 melts of about 100 atoms (starting temperature 4100 to 4400 K) at 89 to 97 K/ps, with its pressure corrected to DFT's, to 45% of their starting temperature, and then to 300 K in a few ps. r²SCAN+rVV10 then relaxed each glass's atoms and volume at 0 K. Springs kept the hot anions from pairing. So fast a quench leaves more disorder than a real glass has, and the composition may really crystallise or unmix. VASP then calculated the cells in r²SCAN+rVV10 at one k-point, without spin. A cell counts as relaxed if no force is over 0.15 eV/Å. A learned potential proposes how the ions follow a strain or a field, and directions in which it slides are pinned. That can leave one cell's modulus a fifth too high. The moduli are Voigt's averages, an upper bound. Neighbours are counted within 1.32 times the cation's usual distance to its three nearest anions, and their means are over the cations. The mean bond length averages each kind of bond's median. The formation energy is from the elements' crystals and molecules, whose runs had their own cutoff and k-meshes, with no correction. The electrons' responses are plain r²SCAN's. The spectrum is of independent electrons on a finer mesh, with the empty bands raised by HSE06's shift. Tauc's line is fitted where α is 30,000 to 200,000 per cm, and no gap is given where it ends well below the cells' lowest transitions. The index is at 633 nm, from ε∞ in a finite field, with that spectrum's dispersion.", "check_against_measurements": {"summary": "Against measurements on dense films and bulk glasses of oxides and oxynitrides, this method's mean error, and its root-mean-square error in a change, were: density 1% low and 5% (45 cases); Young's modulus 18% low and 21% (29 cases); index 1% high and 3% (34 cases); dielectric constant κ 3% low and 37% (76 cases); Tauc gap 13% low and 23% (31 cases, and 1 with no value). Over amorphous materials of all sorts, they were 1% high and 2% for 50 bond lengths, and 1% high and 13% for 53 coordination numbers. No formation energy or thermal conductivity was compared.", "properties": {"density": {"bar": "met", "least_change_taken_as_resolved": "12%"}, "Young's modulus": {"bar": "missed, with an error in a change of 21% (23% among films), against a bar of 11% and 64% for predicting no change", "least_change_taken_as_resolved": "26%"}, "refractive index": {"bar": "missed, with an error in a change of 4.1% among films, against a bar of 3.5% and 19% for predicting no change", "least_change_taken_as_resolved": "7%"}, "dielectric constant κ": {"bar": "missed, with an error in a change of 37% (45% among films), against a bar of 15% and 90% for predicting no change", "least_change_taken_as_resolved": "57%"}, "Tauc gap": {"bar": "missed, with an error in a change of 23%, against a bar of 9% and 39% for predicting no change", "least_change_taken_as_resolved": "26%"}, "mean bond length": {"bar": "missed, with an error in a change of 2.7% among films, against a bar of 2% and 22% for predicting no change", "least_change_taken_as_resolved": "4%"}, "mean coordination number": {"bar": "missed, with an error in a change of 13% (15% among films), against a bar of 10% and 69% for predicting no change", "least_change_taken_as_resolved": "17%"}}}, "density_g_per_cm3": {"mean": 7.536, "standard_error": 0.104, "cells": 6}, "youngs_modulus_gpa": {"mean": 138.971, "standard_error": 10.61, "cells": 6}, "refractive_index": {"mean": 2.013, "standard_error": 0.015, "cells": 4}, "static_dielectric_constant": {"mean": 15.429, "standard_error": 0.627, "cells": 4}, "tauc_gap_ev": {"mean": 4.684, "standard_error": 0.09, "cells": 4}, "mean_coordination": {"mean": 5.614, "standard_error": 0.047, "cells": 6}, "mean_bond_length_angstrom": {"mean": 2.017, "standard_error": 0.006, "cells": 6}, "formation_energy_ev_per_atom": {"mean": -3.266, "standard_error": 0.009, "cells": 6}, "reuss_lower_bound_on_youngs_modulus_gpa": 123.509, "neighbours": {"Al": {"N": {"number": 0.296, "median_distance_angstrom": 1.909}, "O": {"number": 4.37, "median_distance_angstrom": 1.822}}, "Hf": {"N": {"number": 0.784, "median_distance_angstrom": 2.127}, "O": {"number": 5.518, "median_distance_angstrom": 2.12}}, "N": {"Al": {"number": 0.205, "median_distance_angstrom": 1.909}, "Hf": {"number": 2.795, "median_distance_angstrom": 2.127}, "Si": {"number": 0.615, "median_distance_angstrom": 1.709}}, "O": {"Al": {"number": 0.339, "median_distance_angstrom": 1.822}, "Hf": {"number": 2.204, "median_distance_angstrom": 2.12}, "Si": {"number": 0.44, "median_distance_angstrom": 1.631}}, "Si": {"N": {"number": 0.545, "median_distance_angstrom": 1.709}, "O": {"number": 3.477, "median_distance_angstrom": 1.631}}}, "spectrum": {"note": "Near and below the gap it includes the defect states that so fast a quench leaves.", "photon_energy_ev": [3.7, 4.2, 4.7, 5.2, 5.7, 6.2, 6.7, 7.2, 7.7], "epsilon_2": [0.0, 0.0, 0.085, 0.227, 0.762, 1.474, 2.349, 3.163, 3.83]}, "notes_on_the_results": {"remarks": ["HSE06's highest filled and lowest empty levels at Γ, which may be a defect's, lie 4.31, 4.65, 4.52, 4.84 eV apart in the cells. It puts the six levels on each side of the gap 0.99 eV further apart, on average, than r²SCAN does.", "Tauc's line is fitted to the cells' mean r²SCAN spectrum of independent electrons, raised by that much, where α is 30,000 to 200,000 cm⁻¹. α first reaches 10,000 cm⁻¹ at 4.90 eV and 100,000 cm⁻¹ at 5.80 eV.", "The cells' own indices are 1.999, 1.979, 2.026, 2.049, and those cells' mean density is 7.555 g/cm³."]}, "run_times": ["melt and quench on the learned potential PET-MAD-S 1.6 (with VASP's single points, to correct its pressure), 6 runs (97 to 102 atoms): 4,451 to 5,090 s each on 4 vCPUs (AMD EPYC, Intel Xeon).", "r²SCAN+rVV10 relaxation in VASP, 6 runs (97 to 102 atoms): 380 to 642 s each on 16 vCPUs (AMD EPYC, Intel Xeon).", "r²SCAN response to a field in VASP, 4 runs (97 to 102 atoms): 726 to 1,857 s each on 16 vCPUs (AMD EPYC, Intel Xeon).", "r²SCAN+rVV10 force constants in VASP, 4 runs (97 to 102 atoms): 459 to 781 s each on 16 vCPUs (AMD EPYC, Intel Xeon).", "r²SCAN+rVV10 elastic constants in VASP, 6 runs (97 to 102 atoms): 618 to 1,461 s each on 16 vCPUs (AMD EPYC, Intel Xeon).", "HSE06 levels in VASP, 4 runs (97 to 102 atoms): 114 to 196 s each on 16 vCPUs (AMD EPYC, Intel Xeon).", "r²SCAN optical spectrum in VASP, 4 runs (97 to 102 atoms): 599 to 973 s each on 16 vCPUs (AMD EPYC, Intel Xeon)."]}